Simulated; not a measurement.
{"formula": "V2FeGe", "space_group": "Ama2", "property": "Bader charges", "method": {"name": "r²SCAN, with Bader's analysis of the density", "program": "our DFT code", "known_error": "In our tests on over 100 crystals, our DFT code's and VASP's mean charges of an element differed by 0.01 e in the median, and by about 0.3 e at most, in perchlorates, where our DFT code's match a calculation with all the electrons."}, "notes": ["Sites are numbered by element in the order of the structure's list, and are given only where an element's atoms differ by 0.05 e or more.", "A Bader charge is not an oxidation state: in a salt it's usually smaller, and in an alloy it also counts how the atoms share the space.", "Our own script averages the atoms' charges, and gives any maximum of the density on a bond between two like atoms of a non-metal or metalloid to those atoms.", "Electrons between the atoms, as in an electride, count as an atom's unless the density has a maximum there.", "The remaining notes are on the crystal's structure and ground state.", "r²SCAN puts the magnetic metals Cr, Fe and Co too low in energy beside many of their compounds, so one that has been made can seem unstable, most of all where that element is among its competing phases.", "r²SCAN can give a metal moments that are too large, or that the real one lacks, and can choose the wrong order."], "structure": {"cell": {"a": 4.634, "b": 6.624, "c": 6.631}, "sites": [["V", "4a", 0, 0, 0], ["V", "4b", 0.25, 0.1194, 0.3711], ["Fe", "4b", 0.25, 0.3725, 0.1153], ["Ge", "4b", 0.25, 0.2452, 0.7449]], "relaxed_in": "r²SCAN", "starting_structure": "a calculated one from the Materials Project"}, "values": {"mean_charges_e": {"V": 0.66, "Fe": -0.26, "Ge": -1.07}, "charges_of_unlike_sites_e": {"V1": 0.6, "V2": 0.73}, "mean_basin_volumes_Å3": {"V": 10.8, "Fe": 12.7, "Ge": 16.7}}, "ground_state": {"method": "r²SCAN", "program": "our DFT code", "energy_above_hull_meV_per_atom": 70, "magnetic_order": "antiferromagnetic"}, "run_times": {"this_property": ["Our DFT code, r²SCAN single point with Bader charges (16 atoms, 432 k-points, spin-polarised): 74 s on 16 vCPUs (AMD EPYC)."]}}